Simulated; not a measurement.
{"formula": "C3H12NNaO8P2", "space_group": "P-1", "property": "Seebeck coefficient against doping and temperature", "of": {"carriers": "holes"}, "method": {"name": "Boltzmann equation at a constant relaxation time, on r²SCAN's bands with spin–orbit coupling and without rVV10", "program": "The DFT code and BoltzTraP2 26.3.1", "known_error": "In our only tests with gaps over 1 eV in r²SCAN, on three oxides and TiCoSb, whose gaps reach 2.2 eV, it fell short of all 14 measured coefficients, typically by a third. Our checks add no k-points between the lines that a note describes, so a value can occasionally be off by several times what they show, above all where many bands cross near an edge, as in a supercell."}, "notes": ["Each mass is that of one parabolic band with as many holes and the same conductivity or Seebeck coefficient.", "The values without an axis are for grains of all orientations side by side. In so low a symmetry the axes are the conductivity's principal ones, which are found anew at each doping and temperature.", "While one sign of carrier conducts, the coefficient depends on how the relaxation time changes with energy, and not on its length. The second set of values has scattering in proportion to the density of states, which in doped crystals missed measurements by more, nearly always falling short, and sometimes had the wrong sign.", "The highest power factor is sought among the dopings of 10¹⁷ to 10²¹ per cm³ that give the coefficient the carriers' own sign, and leave the Fermi level within 0.5 eV of the gap.", "Doping only moves the Fermi level in the static crystal's bands, which is crude at 10²¹ per cm³. Phonon drag and polarons are left out, and whether the crystal can be so doped or so heated isn't calculated.", "The remaining notes are on the crystal's structure and ground state.", "The gap in r²SCAN+rVV10 is typically 20 to 30% too narrow, by our tests."], "caution": "Some of these results are doubtful; see the notes after them.", "structure": {"cell": {"a": 5.827, "b": 9.062, "c": 9.229, "alpha": 85.86, "beta": 77.03, "gamma": 87.71}, "sites": [["Na", "2i", 0.2012, 0.3996, 0.3808], ["C", "2i", 0.1155, 0.0143, 0.8091], ["C", "2i", 0.1696, 0.9446, 0.6597], ["C", "2i", 0.3363, 0.8088, 0.6459], ["P", "2i", 0.2363, 0.6614, 0.7929], ["P", "2i", 0.3518, 0.744, 0.457], ["O", "2i", 0.0177, 0.3701, 0.1955], ["O", "2i", 0.1587, 0.6387, 0.4594], ["O", "2i", 0.261, 0.7279, 0.942], ["O", "2i", 0.3567, 0.8772, 0.3472], ["O", "2i", 0.3603, 0.2997, 0.9727], ["O", "2i", 0.3962, 0.3389, 0.5783], ["O", "2i", 0.4133, 0.5331, 0.7595], ["O", "2i", 0.4305, 0.1597, 0.3411], ["N", "2i", 0.0133, 0.1656, 0.7876], ["H", "2i", -0.0154, 0.9519, 0.8908], ["H", "2i", 0.0045, 0.9144, 0.6333], ["H", "2i", 0.0432, 0.785, 0.113], ["H", "2i", 0.1352, 0.2316, 0.7167], ["H", "2i", 0.1321, 0.8414, 0.2604], ["H", "2i", 0.2483, 0.0284, 0.5735], ["H", "2i", 0.2291, 0.3285, 0.0559], ["H", "2i", 0.2725, 0.0255, 0.8525], ["H", "2i", 0.3809, 0.3856, 0.9002], ["H", "2i", 0.4251, 0.7161, 0.9705], ["H", "2i", 0.3958, 0.4235, 0.6462], ["H", "2i", 0.4124, 0.0509, 0.3424]], "relaxed_in": "r²SCAN+rVV10", "starting_structure": "a measured one from the Crystallography Open Database"}, "values": {"net_doping_per_cm3": [1e+18, 1e+19, 1e+20, 1e+21], "seebeck_coefficient_microvolt_per_K": {"300 K": [710, 512, 313, 105], "600 K": [727, 528, 328, 114], "900 K": [736, 538, 338, 127]}, "seebeck_coefficient_with_scattering_by_density_of_states_microvolt_per_K": {"300 K": [714, 516, 318, 124], "600 K": [743, 545, 345, 136], "900 K": [752, 554, 355, 145]}, "seebeck_coefficient_by_axis_microvolt_per_K": {"best conducting": {"300 K": [711, 513, 314, 106], "600 K": [727, 529, 329, 115], "900 K": [737, 538, 339, 127]}, "second": {"300 K": [702, 503, 303, 94], "600 K": [719, 520, 320, 106], "900 K": [729, 531, 331, 119]}, "third": {"300 K": [746, 547, 348, 139], "600 K": [748, 549, 349, 134], "900 K": [752, 554, 354, 143]}}, "conductivity_over_relaxation_time_1e18_per_ohm_m_s": {"300 K": [0.0019, 0.019, 0.19, 1.5], "600 K": [0.0012, 0.012, 0.11, 0.94], "900 K": [0.00084, 0.0084, 0.083, 0.68]}, "conductivity_over_relaxation_time_by_axis_1e18_per_ohm_m_s": {"best conducting": {"300 K": [0.0031, 0.031, 0.31, 2.5], "600 K": [0.0019, 0.019, 0.19, 1.5], "900 K": [0.0014, 0.014, 0.14, 1.1]}, "second": {"300 K": [0.0022, 0.021, 0.21, 1.6], "600 K": [0.0012, 0.012, 0.12, 0.94], "900 K": [0.00085, 0.0085, 0.083, 0.67]}, "third": {"300 K": [0.0005, 0.005, 0.05, 0.47], "600 K": [0.00038, 0.0038, 0.038, 0.34], "900 K": [0.0003, 0.003, 0.03, 0.26]}}, "fermi_level_below_the_valence_band_top_eV": {"300 K": [-0.17, -0.11, -0.05, 0.02], "600 K": [-0.38, -0.26, -0.14, -0.01], "900 K": [-0.6, -0.42, -0.24, -0.04]}, "conductivity_mass_in_electron_masses": {"300 K": [15, 15, 15, 19], "600 K": [24, 24, 25, 30], "900 K": [33, 34, 34, 41]}, "seebeck_mass_in_electron_masses": {"300 K": [5.4, 5.4, 5.2, 3.8], "600 K": [3.0, 3.0, 3.0, 2.1], "900 K": [2.2, 2.2, 2.1, 1.6]}, "highest_power_factor_over_relaxation_time_1e10_W_per_m_K2_s": {"300 K": 2.5, "600 K": 1.8, "900 K": 1.4}, "doping_at_that_power_factor_per_cm3": {"300 K": 4e+20, "600 K": 4e+20, "900 K": 4e+20}, "seebeck_coefficient_at_that_power_factor_microvolt_per_K": {"300 K": 198, "600 K": 204, "900 K": 204}, "gap_of_these_bands_eV": 5.61}, "ground_state": {"method": "r²SCAN+rVV10", "program": "dft", "energy_above_hull_meV_per_atom": 109, "magnetic_order": "none"}, "notes_on_the_results": {"notes": ["The holes are so heavy that they may hop rather than move in bands, which the calculation assumes.", "The bands have a gap of 5.61 eV, against a gap of 5.61 eV without spin–orbit coupling. Without spin–orbit coupling the ground state has a narrower gap, of 5.49 eV, but these bands' own was kept.", "Within 0.3 eV of their top, the valence bands have maxima at the zone-boundary point k = (0.5, 0.5, 0) (one valley). Here k is in the reciprocal axes of the conventional cell. Valleys with a barrier of under 15 meV between them count as one. Where two bands cross, the interpolation can make the crossing look like a valley.", "The sums count the calculated bands' states within 1.2 eV of the band edges, with BoltzTraP2's limit on the Fermi function's argument (fd._FD_XMAX) set to 60. For the second set, our script finds the mean squared velocity at each energy in bins of 0.005 meV, on up to eight randomly shifted k-meshes.", "BoltzTraP2 interpolated the bands from 610 k-points that symmetry leaves distinct, and misses further points near the edges by about 1 meV. The crystal's lattice planes lie up to 9.0 Å apart, so each k-point near a band edge was put on a line of 16 across the zone, at right angles to those planes. As a check, the sums were repeated with lines of half as many, and with a Fourier series that is smoother from one line to the next, each time with other random shifts. That changes the given tables of Seebeck coefficients and conductivities by 1% or less, with a coefficient's size taken as at least 86 μV/K and at most 500."]}, "run_times": {"this_property": ["r²SCAN single point, 2 runs (54 atoms): 8 s (24 k-points) and 18 s (84 k-points) on 16 vCPUs (AMD EPYC).", "r²SCAN single point with band energies, 2 runs (54 atoms, 24 k-points): 17 s (bands at 29 k-points) and 20 s (bands at 85 k-points) on 16 vCPUs (AMD EPYC).", "r²SCAN+SOC single point with band energies, 2 runs (54 atoms, 24 k-points): 77 s (bands at 43 k-points) and 2.8 min (bands at 106 k-points) on 16 vCPUs (Intel Xeon).", "r²SCAN+SOC single point with band energies, 3 runs (54 atoms, 24 k-points, bands at 169 k-points): 5.9 to 7.7 min each on 16 vCPUs (Intel Xeon), summing to 20 min.", "BoltzTraP2, band interpolation and Boltzmann transport, 3 runs (54 atoms, 10 bands): from 13 s to 17 s (both of those: 610 irreducible k-points) on 4 vCPUs (AMD EPYC), summing to 43 s.", "BoltzTraP2, band interpolation and search for valleys (54 atoms, 10 bands, 109 irreducible k-points): 2 s on 4 vCPUs (Intel Xeon).", "Together these used 6.7 vCPU-hours."]}}